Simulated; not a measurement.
{"formula": "Sr2PtAs3", "space_group": "Fmmm", "property": "optical response and colour of a metal", "method": {"name": "r²SCAN+rVV10", "program": "dft", "known_error": "In our tests on 21 metals, its reflectance near 633 nm missed the measured one by 4 percentage points in the median, but by 19 to 28 in copper, TiN and AuAl₂, and in an earlier test by 38 in VN."}, "notes": ["The spectrum is that of independent particles, without local fields or spin–orbit coupling. The free electrons' damping isn't calculated, but taken as 0.1 eV. The transitions between bands are smeared by 0.1 eV, and their lifetimes, which would smooth peaks and dips, are left out.", "A reflectance is a flat surface's at normal incidence, and the colour is that of its mirror reflection in daylight. They and ε are means over polarisations. The film is free-standing and has that mean ε, and the sunlight is AM1.5G. The sphere is far smaller than the wavelength, and a value for a range is a mean over photon energy.", "The lowest plasmon is taken as the first energy at which ε₁ rises through zero with an ε₂ under 2, or under 5 if that zero is sharp. The strongest peak of energy loss can lie far higher. Over 8 eV ε₁ often grazes zero, so the plasmon can be many eV wide, and another zero could have counted. Its energy hasn't been tested against measurement."], "structure": {"cell": {"a": 8.805, "b": 9.35, "c": 14.282}, "sites": [["Sr", "8f", 0.25, 0.25, 0.25], ["Sr", "8g", 0.2443, 0, 0], ["Pt", "8i", 0, 0, 0.3228], ["As", "8i", 0, 0, 0.1547], ["As", "16m", 0, 0.2214, 0.4149]], "relaxed_in": "r²SCAN+rVV10", "starting_structure": "a calculated one from the Alexandria database"}, "values": {"unscreened_plasma_energy_of_free_electrons_eV": 3.13, "least_unscreened_plasma_energy_over_polarisations_eV": 1.41, "polarisation_of_plasmon_and_onset": "along b", "lowest_plasmon_eV": 13.43, "interband_onset_eV": null, "reflectance_percent": {"450 nm": 45, "550 nm": 42, "633 nm": 38, "650 nm": 37}, "permittivity_at_633_nm": {"ε1": 12, "ε2": 12}, "interband_ε2": {"0.5 eV": 22, "0.75 eV": 16, "1 eV": 8.0, "1.25 eV": 8.6, "1.5 eV": 9.3, "2 eV": 12, "3 eV": 13, "5 eV": 7.1}, "colour_CIELAB": {"L*": 71, "a*": -2, "b*": -4, "C*": 4}, "sunlight_absorbed_by_an_opaque_piece_percent": 58, "daylight_through_a_10_nm_film_percent": 28, "width_of_hyperbolic_range_eV": 0.0, "absorption_of_a_small_sphere_in_water_um2_per_um3": {"400 to 700 nm": 11, "700 to 1350 nm": 6.6}, "mean_interband_ε2_from_800_to_2500_nm": 13}, "ground_state": {"method": "r²SCAN+rVV10", "program": "dft", "energy_above_hull_meV_per_atom": 101, "magnetic_order": "none"}, "notes_on_the_results": {"notes": ["The free electrons' plasma energy is 3.13 eV (1.4 along a, 4.7 along b and 2.4 along c). The plasmon is given for light polarised along b, where the crystal conducts best. That polarisation's ε₁ first rises through zero at 1.25 eV, but with an ε₂ of 13 that is too damped to count as a plasmon. The lowest zero that is sharp, or has little loss, is the plasmon at 13.43 eV.", "Up to 8 eV, the mean ε₂ of the transitions between bands has local peaks of 26 at 0.6 eV and 17 at 2.4 eV. For light polarised along b, the ε₂ of the transitions between bands is already over 1 at 0.3 eV, the lowest energy that is looked at, so no onset is given. A clear window, in which it stays under 1 just above the plasmon, is looked for only where the plasmon lies under 5 eV.", "At 633 nm, by axis, ε is 6.5 + 4.4i along a, 14 + 15i along b and 15 + 16i along c. Depending on the polarisation, it reflects 25% along a, 44% along b and 45% along c, a contrast of 21 points by the unrounded values.", "Between 0.5 and 5 eV, a small sphere of it in water absorbs with its most prominent peak at 0.92 eV, where its cross-section for each volume is 6.8 μm² per μm³ and ε is 2.3 + 3.9i for the polarisation that absorbs most. By 5 eV that cross-section has risen further, to 55. The sphere's plasmon needs ε₁ near −3.5 and a small ε₂.", "From 2.46 eV to 8 eV, the highest that is looked at, ε₁ is negative for one polarisation and positive for another, and that is the widest of several such stretches. But to count as hyperbolic it has to be larger in size than ε₂ in both, and no such range is 0.05 eV wide. Within that stretch it comes nearest at 3.16 eV, where ε is 5.7 + 3.4i along a, −8.1 + 9.8i along b and −3.6 + 15i along c."]}, "run_times": {"this_property": ["r²SCAN+rVV10 single point with independent-particle optics (12 atoms, 200 k-points, 100-point k-mesh for the optics, 196 bands, k·p interpolation between the k-points): 40 s on 16 vCPUs (AMD EPYC)."]}}